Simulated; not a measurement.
{"formula": "Eu(NH3)2(BH4)2", "space_group": "Pbcn", "property": "magnetic ordering temperature, exchange couplings and magnons", "method": {"name": "r²SCAN+U (U = 5.4 eV on Eu) linear response, with a classical Monte Carlo", "program": "The DFT code and UppASD 6.0.2", "known_error": "It gave 0.5 to 2.9 times the measured one, and came within a quarter for none."}, "notes": ["These values belong to the calculated collinear order, which may well not be the real one, and another order would have others.", "The spins are turned slightly, with all the electrons free to relax, and the energy is mapped on E = −Σ J e·e over pairs of unit vectors, so a positive J favours parallel spins.", "The Curie–Weiss temperature is much rougher than an ordering temperature, and can have the wrong sign where couplings compete.", "A coupling's neighbours are the number of such pairs that an atom of its first site has, on average.", "With the same couplings, quantum spins S would have mean-field and Curie–Weiss temperatures (S + 1)/S times as large as these classical ones.", "The model leaves out the spins' dipolar energy, which matters where they order at a few kelvin.", "With a U the couplings and magnons may still be too strong. Classical spins order too low, which can hide that in the temperature.", "The remaining notes are on the crystal's structure and ground state.", "r²SCAN can make the volume of a compound of divalent Eu 5% too small.", "r²SCAN puts europium's filled 4f states too high, so the real gap may be much wider than r²SCAN's.", "r²SCAN+rVV10 can choose the wrong magnetic order, or give one to a crystal that really has none."], "caution": "The crystal's structure or ground state is in some doubt; see the notes after the results.", "values": {"curie_temperature_K": 2.7, "mean_field_temperature_K": 4.5, "curie_weiss_temperature_K": 4.5, "model_keeps_the_order": true, "magnon_bandwidth_meV": 0.66, "spin_wave_stiffness_meV_Å2": 1.1, "exchange_stiffness_pJ_per_m": 0.02, "mean_spins_with_what_they_induce_μB": {"Eu": 7.0}, "chief_couplings": [{"pair": "Eu–Eu", "distance_Å": 5.26, "neighbours": 4, "J_meV": 0.28}, {"pair": "Eu–Eu", "distance_Å": 7.0, "neighbours": 4, "J_meV": 0.01}]}, "structure": {"cell": {"a": 6.536, "b": 8.233, "c": 12.366}, "sites": [["N", "8d", 0.2555, 0.2432, 0.0823], ["H", "8d", 0.0941, 0.45, 0.3913], ["H", "8d", 0.1114, 0.0199, 0.394], ["H", "8d", 0.1052, 0.2955, 0.609], ["H", "8d", 0.1715, 0.3314, 0.8368], ["H", "8d", 0.2207, 0.1707, 0.0183], ["H", "8d", 0.2207, 0.1452, 0.5496], ["H", "8d", 0.2432, 0.0249, 0.7522], ["Eu", "4c", 0, 0.2409, 0.25], ["B", "8d", 0.2262, 0.4734, 0.8442]], "relaxed_in": "r²SCAN+rVV10", "starting_structure": "a guess, made by putting other elements into another crystal's structure, and relaxing or resizing it with learned potentials"}, "ground_state": {"method": "r²SCAN+rVV10", "program": "dft", "energy_above_hull_meV_per_atom": 0, "magnetic_order": "ferromagnetic", "kind_of_order_is_decided_in_this_method": false}, "notes_on_the_results": {"notes": ["Europium's couplings are weak, so they can be sensitive to the PAW data, to the U, and to the orbitals on which that acts, which here are orthogonalised pseudo-atomic ones.", "In this calculation it is an insulator.", "All of one atom's couplings add up to: Eu +1.17 meV. The model fades them out between 7 and 14 Å, and each sum is of the faded ones, though the chief couplings are given whole.", "In the model this order is stable against every small turn, so no spiral, canting or other order lies lower.", "The magnons are from linear spin-wave theory without anisotropy. Their stiffness is the geometric mean of three principal values that run from 0.26 to 2.8 meV Å².", "The response is on a k-mesh of 32 points, with a smearing of 0.05 eV.", "The remaining notes are on the crystal's structure and ground state.", "The magnetic order is undecided, since the lowest states are too close to rank with confidence."]}, "run_times": {"this_property": ["r²SCAN+U single point (76 atoms, 24 k-points, spin-polarised, light settings): 36 s on 16 vCPUs (Intel Xeon).", "r²SCAN+U single point with exchange couplings (76 atoms, 32 k-points, spin-polarised): 21 min on 8 vCPUs (Intel Xeon).", "UppASD, classical Heisenberg Monte Carlo temperature scan with the model's ground state and spin waves (4 spins and 136 couplings per cell, supercells of some thousands of spins): 1.7 min on 2 vCPUs (AMD EPYC).", "Together these used 3.0 vCPU-hours."]}}